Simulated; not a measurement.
{"formula": "Sc3As2Te", "space_group": "P6_3/mmc", "property": "surface energy and work function", "of": {"face": "(1 0 -1 1)", "terminations": ["Te (out of AsTe), with Sc (out of 3 Sc) at 0.79 Å, Sc at 1.46 Å, As (out of AsTe) at 1.67 Å and As at 2.24 Å beneath it as cut", "Te (out of AsTe), with 2 Sc (out of 3 Sc) at 0.82 Å, Sc at 1.46 Å, As (out of AsTe) at 1.67 Å and As at 2.24 Å beneath it as cut"]}, "method": {"name": "r²SCAN on a slab", "program": "dft", "known_error": "In our r²SCAN tests, work functions were 0.2 eV too low on average and up to 0.7 (37 faces of 16 crystals), and five elements' mean surface energies within 21% of measurement; compounds' are untested."}, "notes": ["The surface stress is rough: in our test on one face of a metal, it went from 0.8 to 1.9 N/m with the mesh and the thickness.", "The cut isn't flat, but goes round some atoms.", "The cut breaks 11.5 Sc–As (2.68 to 2.76 Å) and 5.1 Sc–Te (2.99 Å) bonds per nm², for the two new faces together.", "The slab's two sides differ, so its energy and stress are their means, and any pair of numbers is in the order of the terminations.", "The slab is bare and stoichiometric. A learned potential (PET-OMat) chose its cut and starting positions, from which r²SCAN relaxed it, with its middle held. A reconstruction may have been missed, and no other thickness was tried.", "The values leave out spin–orbit coupling."], "structure": {"cell": {"a": 3.955, "c": 19.525}, "sites": [["Sc", "2a", 0, 0, 0], ["Sc", "4f", "1/3", "2/3", 0.1514], ["As", "4f", "1/3", "2/3", 0.5795], ["Te", "2b", 0, 0, 0.25]], "relaxed_in": "r²SCAN", "starting_structure": "a guess, made by putting other elements into another crystal's structure, and relaxing or resizing it with learned potentials", "slab": {"atoms": 48, "thickness_A": 13.5, "surface_cell": {"a": 3.95, "b": 19.92, "gamma": 84.3}}}, "values": {"mean_surface_energy_J_per_m2": 1.09, "work_function_eV": [4.15, 3.56], "mean_tensile_surface_stress_averaged_over_directions_N_per_m": 1.0, "outer_atoms_move_out_from_slab_middle_A": [{"Te": 0.08}, {"Te": 0.14}]}, "ground_state": {"method": "r²SCAN", "program": "dft", "energy_above_hull_meV_per_atom": 0, "magnetic_order": "none"}, "notes_on_the_results": {"notes": ["Another cut of this face gives 1.01 J/m², as the mean of its two sides."]}, "run_times": {"this_property": ["The learned potential PET-OMat, first guess at the structure, which DFT may not use (12 atoms): 8 s on 4 vCPUs (Intel Xeon).", "The learned potential PET-OMat, screening and relaxations of candidate slabs, 3 runs (at most 112 atoms): from 29 s (1 face) to 3.5 min (15 faces) on 16 vCPUs (AMD EPYC), summing to 5.5 min.", "r²SCAN relaxation in a fixed cell, 4 runs (cell with vacuum): from 45 s (24 atoms, 60 k-points, 4 steps) to 3.6 min (48 atoms, 20 k-points, 6 steps) on 16 vCPUs (AMD EPYC), summing to 8.0 min.", "r²SCAN single point, 7 runs: from 34 s (12 atoms, 798 k-points) to 2.5 min (48 atoms, 42 k-points, cell with vacuum) on 16 vCPUs (AMD EPYC), summing to 8.2 min.", "Together these used 5.8 vCPU-hours.", "These runs were for 4 cuts of its faces together."]}}